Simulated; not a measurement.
{"step": "cyclo[C(C(C)(CH))CHCHC(CH2)CHCH]* → cyclo[C(CC)CHCHC(CH2)CHCH]* + CH*", "face": "Ru(0001)", "about": "Part of a network of reactions for the thermal atomic layer deposition of Ru on itself. The slab was cut from the crystal at rev-vdW-DF2's lattice (a = 2.711, c = 4.276 Å), and is 6.4 Å thick, with its lowest 50% of atoms held. In rev-vdW-DF2's tests of this slab with Cl, CO and an adatom, a finer k-mesh than the energies' moved an energy of adsorption by up to 0.01 eV (0.5%), a wider cell (where the site was the same) by 0.01 eV (0.6%), and more held layers by 0.07 eV (3.3%), where the percentages are of those energies' mean size.", "method": "Plane-wave PAW DFT in our DFT code. rev-vdW-DF2 made the structures and vibrations, from starts that learned potentials proposed, and r²SCAN+rVV10, optB88-vdW and RPBE are single points on those structures. optB88-vdW is close kin to rev-vdW-DF2, so their agreement shows little, and RPBE has no dispersion, so it binds large fragments too weakly. A star marks what is adsorbed. Each fragment is alone in its cell on a clean face, where a film that grows is crowded and rough. Energies are electronic, with no zero-point energy unless they say so. The slab is Ru100, with its lowest 50 atoms held, in a cell of 1.59 nm² by 22.5 Å, with a dipole correction. Its k-mesh is 2×2 shifted for structures and 3×3 shifted for energies, which are extrapolated from a Gaussian smearing of 0.2 eV. Each energy had a search for lower electronic states. rev-vdW-DF2's also tested for a magnet, and the other methods have spin only where it found one. Wavenumbers are with the slab held still, so by the reduced mass the stretch of a bond to one of its atoms is too low, by up to about half where that atom is much the lighter. Reactants and products are each at their lowest found, and apart, from runs that aren't among those timed here. Atoms count as bonded within 1.22 times the sum of their covalent radii plus 0.1 Å, and hollows of different stacking aren't told apart.", "search": "The learned potential PET-MAD began 18 scans and 40 guesses with the bonds half made, and refined the lowest, which it also tried at 24 other places. Another learned potential climbed from 32 copies of the lowest tops. DFT tried 3 of the lowest paths, and a lower one may exist. Moves between sites and conformers are taken to be faster than the step. One calculator jumped between all these structures, which is the likely cause of any warning on its trajectory's energy.", "known_errors": ["Against 15 barriers of small molecules on Ru, Rh, Ir and NiAl, derived from measurements (three are those of functionals that match molecular beams, one of them RPBE), the mean absolute error was 0.41 eV (46% of the mean size) in rev-vdW-DF2, 0.50 (55%) in r²SCAN+rVV10, 0.35 (39%) in optB88-vdW and 0.16 (18%) in RPBE. On average rev-vdW-DF2 put the 7 from the gas 0.56 eV (77%) too low, the 5 splittings on the surface 0.29 eV (31%) too low and the 3 recombinations 0.28 eV (22%) too high. In rev-vdW-DF2, 29 differences between them of over 0.2 eV (0.87 on average) were 58% off, and 86% had the right sign. So rev-vdW-DF2 missed our pass mark (0.2 eV and 25%, with differences under 50% off and 85% right in sign). RPBE met it. Trends between faces are barely tested. No measured case had a halogen, a precursor or a large ligand, or was on Mo or a silicide.", "A random 162 steps were searched again on PET-MAD alone, about three times as hard and from another seed. In rev-vdW-DF2 its top was over 0.1 eV lower (about 14% of a typical barrier) in 24, and that much higher in 11. Only 10 of the lower ones were converged saddles that lead to the products, and those were at most 0.5 eV lower.", "As a test of the program alone, VASP made r²SCAN+rVV10 single points on the same structures for 1099 steps of smaller fragments without spin. Its barriers differed from our DFT code's by a mean 0.004 eV (0.6% of their mean size), and by at most 0.03."], "outcome": "The top is a saddle that was converged on DFT's forces, with a negative curvature along its mode. DFT relaxations from its two sides gave the structures before and after it. Those could stop at 0.05 eV/Å, so either may be a shelf and no true minimum.", "top_above_the_reactants_eV": {"rev-vdW-DF2": 0.91, "r²SCAN+rVV10": 0.94, "optB88-vdW": 0.93, "RPBE": 0.9, "range": "0.04 eV, 4% of their mean size (0.03 eV without RPBE)"}, "reaction_energy_eV": {"rev-vdW-DF2": -0.15, "r²SCAN+rVV10": -0.23, "optB88-vdW": -0.14, "RPBE": -0.18, "range": "0.09 eV, 51% of their mean size (0.09 eV without RPBE)", "signs": "agree"}, "rates": {"about": "By transition-state theory, at kT/h over the highest in free energy of the top and the two sides, with no tunnelling, diffusion or count of equivalent paths. Where two fragments meet, a constant is per site, and is to be multiplied by both coverages. The adsorbate's atoms vibrate harmonically on a rigid slab, with imaginary modes and those under 50 cm⁻¹ raised to that, which understates the entropy of what is loosely bound.", "°C": [200, 300, 400], "forward": {"rev-vdW-DF2_zero_point_change_to_the_top_eV": -0.08, "rev-vdW-DF2_prefactor_over_the_top_at_300_°C_per_s": "1.5e+13", "log10_rate_constant_per_s": {"rev-vdW-DF2": [4.3, 5.9, 7.0], "r²SCAN+rVV10": [3.9, 5.6, 6.8], "optB88-vdW": [4.1, 5.8, 6.9], "RPBE": [4.3, 5.9, 7.1], "range": [0.4, 0.3, 0.3], "range_without_RPBE": [0.4, 0.3, 0.2]}}, "backward": {"rev-vdW-DF2_zero_point_change_to_the_top_eV": 0.03, "rev-vdW-DF2_prefactor_over_the_top_at_300_°C_per_s": "4.1e+12", "log10_rate_constant_per_s": {"rev-vdW-DF2": [1.0, 3.0, 4.5], "r²SCAN+rVV10": [-0.2, 2.1, 3.6], "optB88-vdW": [1.0, 3.0, 4.4], "RPBE": [0.7, 2.8, 4.3], "range": [1.2, 0.9, 0.9], "range_without_RPBE": [1.2, 0.9, 0.9]}}}, "in_rev-vdW-DF2": {"apart": {"cyclo[C(C(C)(CH))CHCHC(CH2)CHCH]*": "C to 3 Ru; C to 1 Ru (×8); C to 2 Ru", "CH*": "C to 3 Ru", "cyclo[C(CC)CHCHC(CH2)CHCH]*": "C to 3 Ru (×2); C to 1 Ru (×7)"}, "along_the_path": {"before": {"eV_against_the_top_on_the_structures_mesh": -0.87, "parting_C2–C3_Å": 1.49, "bonded": "C to 3 Ru; C to 1 Ru (×8); C to 2 Ru"}, "top": {"eV_against_the_top_on_the_structures_mesh": 0.0, "parting_C2–C3_Å": 2.06, "bonded": "C to 3 Ru (×2); C to 2 Ru; C to 1 Ru (×6)"}, "after": {"eV_against_the_top_on_the_structures_mesh": -0.31, "parting_C2–C3_Å": 2.63, "bonded": "C to 3 Ru (×2); C to 2 Ru; C to 1 Ru (×6)"}}, "at_the_top": {"bonds_to_the_slab_Å": {"C1–Ru(s)": [1.94, 2.09, 2.27], "C2–Ru(s)": [2.19, 2.32], "C3–Ru(s)": [2.03, 2.09, 2.11], "C5–Ru(s)": [2.17], "C6–Ru(s)": [2.38], "C8–Ru(s)": [2.2], "C11–Ru(s)": [2.2], "C14–Ru(s)": [2.18], "C16–Ru(s)": [2.29]}, "own_bonds_Å": {"C1–C2": 1.37, "C2–C5": 1.46, "C5–C6": 1.45, "C6–C8": 1.45, "C8–C10": 1.46, "C10–C11": 1.44, "C10–C14": 1.45, "C5–C16": 1.46, "C14–C16": 1.43}, "bader_charge_e": -1.41, "bader_charges_e": {"C1": -0.44, "C2": -0.18, "C3": -0.52, "C5": -0.04, "C6": -0.09, "C8": -0.12, "C10": -0.05, "C11": -0.15, "C14": -0.11, "C16": -0.11}, "work_function_eV": {"clean": 5.29, "with_it": 4.56}, "d_band_centre_of_the_bonded_atoms_when_clean_eV": -1.46, "largest_move_of_a_slab_atom_Å": 0.14, "wavenumbers_cm-1": "337i 101 113 199 286 309 327 336 348 375 399 422 436 460 477 526 543 554 585 623 687 703 710 743 768 788 837 847 849 896 951 952 1055 1106 1115 1209 1231 1287 1333 1373 1376 1404 1416 1442 2977 2997 3045 3050 3058 3062 3073", "structure_Å": "C1 0.00 0.00 1.38; C2 0.96 0.85 1.85; C3 2.92 0.40 1.40; H4 3.21 0.33 2.46; C5 0.76 2.27 2.13; C6 -0.61 2.74 2.20; H7 -1.38 2.04 2.53; C8 -0.92 4.16 2.20; H9 -1.86 4.46 2.66; C10 0.16 5.13 2.18; C11 -0.09 6.55 2.25; H12 0.71 7.16 2.68; H13 -1.09 6.85 2.57; C14 1.53 4.65 2.23; H15 2.30 5.34 2.58; C16 1.84 3.25 2.16; H17 2.83 2.92 2.50; Ru(s) -1.29 -0.58 0.06; Ru(s) 1.55 -0.58 0.12; Ru(s) 0.10 1.87 0.10; Ru(s) 4.26 -0.52 0.08; Ru(s) 2.95 1.91 0.05; Ru(s) -1.24 4.18 0.02; Ru(s) 0.13 6.57 0.06; Ru(s) 1.62 4.21 0.09"}}, "notes": ["Whatever has over nine atoms other than H is in a wider cell than the rest. Each energy is taken against its own cell's clean slab."], "run_times": ["a search for a fragment's poses with the learned potential PET-MAD (117 atoms): 842 s on 16 vCPUs (AMD EPYC).", "a search for a step's saddles with the learned potential PET-MAD (117 atoms): 1,132 s on 16 vCPUs (AMD EPYC).", "rev-vdW-DF2 search for a saddle and its ends in our DFT code, with the learned potential PET-MAD choosing the steps, 2 runs (117 atoms): 865 to 1,517 s each on 16 vCPUs (AMD EPYC).", "rev-vdW-DF2 relaxation of a slab in our DFT code (100 atoms): 82 s on 16 vCPUs (AMD EPYC).", "rev-vdW-DF2 single point on a slab in our DFT code, with a search for lower electronic states, 3 runs (100 to 117 atoms): 38 to 946 s each on 16 vCPUs (AMD EPYC).", "r²SCAN+rVV10 single point on a slab in our DFT code, with a search for lower electronic states, 2 runs (100 to 117 atoms): 295 to 400 s each on 16 vCPUs (AMD EPYC).", "optB88-vdW single point on a slab in our DFT code, with a search for lower electronic states, 2 runs (100 to 117 atoms): 97 to 107 s each on 16 vCPUs (AMD EPYC).", "RPBE single point on a slab in our DFT code, with a search for lower electronic states, 2 runs (100 to 117 atoms): 71 to 116 s each on 16 vCPUs (AMD EPYC).", "searches for saddles and their ends with a learned potential, and not DFT (117 atoms): 23 s on one shared H100.", "rev-vdW-DF2 force constants of an adsorbate by finite differences in our DFT code, 3 runs (117 atoms): 1,260 to 1,617 s each on 16 vCPUs (AMD EPYC)."]}